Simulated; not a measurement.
{"formula": "LaPd5Sn", "space_group": "P4/mmm", "property": "orbital make-up of the electronic states", "method": {"name": "r²SCAN, with Löwdin's projections of the states", "program": "our DFT code", "known_error": "In our tests on 61 crystals, our DFT code and VASP agreed within 0.05 eV on a centre and 1 point on a share nine times in ten, but another choice of orbitals often changes a share by 10 to 60% of itself, and typically moves a centre by 0.1 eV, or by 0.3 for an early metal's d and 0.7 for a metal's p."}, "notes": ["Our DFT code projects the states on free atoms' orbitals, made orthogonal by Löwdin's method, and our own script averages over energy, so counts and shares are approximate.", "A shell's centre is the mean energy of the middle 80% of its filled states, over all its element's atoms, and its marks are the means around their 10% and 90% points. Its count includes its share of the bonds, so a formally empty shell has one too.", "Energies are from the Fermi level, and states are counted down to −12 eV, or −17 for La 5d, Sn 5s and Sn 5p. A shell may have gaps between its marks, so its centre is a mean and needn't be a level. Weight in a distant band can pull a mark far out, and the centre too.", "Densities of states are of both spins, and are converged to about 5%, except beside narrow peaks and in dips. Those at the Fermi level are averaged over about 0.1 eV, so beside a steep edge they take in its tail.", "The rest of the states lies in shells that aren't named, such as most elements' outer s, or in no orbital, as between the atoms. Most metals' empty p shells aren't projected on, so their neighbours' counts and shares take in part of that weight.", "The d shell of La is wide enough to take in part of the neighbours' states, so its weight in the filled states and at the Fermi level can be too high.", "The f shell of La is empty in the free atom, so its count is mixed in from other states, and its weight in the filled states and at the Fermi level depends much on the projection.", "These states are calculated without spin–orbit coupling, which would split Sn 5p."], "caution": "The crystal's structure or ground state is in some doubt; see the notes after the results.", "structure": {"cell": {"a": 4.197, "c": 7.486}, "sites": [["La", "1a", 0, 0, 0], ["Pd", "1c", 0.5, 0.5, 0], ["Pd", "4i", 0, 0.5, 0.2823], ["Sn", "1d", 0.5, 0.5, 0.5]], "relaxed_in": "r²SCAN", "starting_structure": "a calculated one from the Alexandria database"}, "values": {"filled_shells": {"La 5d": {"electrons_per_atom": 2.2, "centre_eV": -3.08, "lower_mark_eV": -4.7, "upper_mark_eV": -0.8}, "La 4f": {"electrons_per_atom": 0.2, "centre_eV": -2.71, "lower_mark_eV": -4.1, "upper_mark_eV": -1.1}, "Pd 4d": {"electrons_per_atom": 9.3, "centre_eV": -3.04, "lower_mark_eV": -4.5, "upper_mark_eV": -1.8}, "Sn 5s": {"electrons_per_atom": 1.3, "centre_eV": -8.35, "lower_mark_eV": -9.3, "upper_mark_eV": -2.9}, "Sn 5p": {"electrons_per_atom": 2.6, "centre_eV": -3.65, "lower_mark_eV": -5.3, "upper_mark_eV": -1.0}}, "states_at_the_fermi_level_per_eV_per_atom": 0.17, "mean_states_per_eV_per_atom_in_ranges_from_the_fermi_level": {"−1.5 to 0 eV": 0.41, "−0.3 to 0 eV": 0.16, "0 to 0.3 eV": 0.24, "0 to 1.5 eV": 0.28}, "shares_at_the_fermi_level_percent": {"Pd 4d": 22, "Sn 5p": 16, "La 5d": 15, "Sn 5s": 6, "La 4f": 2, "the rest": 39}, "states_at_the_fermi_level_per_eV_per_atom_of_its_element": {"La 5d": 0.17, "La 4f": 0.024, "Pd 4d": 0.051, "Sn 5s": 0.066, "Sn 5p": 0.19}}, "ground_state": {"method": "r²SCAN", "program": "our DFT code", "energy_above_hull_meV_per_atom": 64, "magnetic_order": "none"}, "notes_on_the_results": {"notes": ["Within 1.5 eV of the Fermi level the density of states, per eV and atom and averaged over about 0.1 eV, is highest (1.16) at the lower end of that range. Within 1.5 eV of the Fermi level it is lowest (0.16) at −0.10 eV.", "The remaining notes are on the crystal's structure and ground state.", "Another structure of this formula, one built by analogy with a form of LaNi₅Sn, in space group P6_3/mmc, lies 11 meV per atom below the crystal."]}, "run_times": {"this_property": ["Our DFT code, r²SCAN single point with density of states (7 atoms, 405 k-points, 2,304-point k-mesh for the density of states): 56 s on 4 vCPUs (Intel Xeon)."]}}